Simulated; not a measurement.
{"series": "Adatoms on hydroxylated α-Al₂O₃(0001), with 15.3 bridging OH per nm²", "what_changes": "the adatom", "about": "These values are gathered from the members' own records, and the series may have further members that aren't given here. A pair of members is compared in the methods that have both. The methods disagree on it if two put it in opposite orders, each by more than any stated margin, and it's otherwise too close to tell if one is within that margin. Signs are counted likewise. A percentage is null where the mean size is within the margin. Agreement between methods doesn't show that they're right.", "quantities": [{"quantity": "adsorption energy, in eV", "methods_and_checks": ["Plane-wave PAW in the DFT code. Sites and paths were searched on a learned potential that was corrected to each member's first method, and were converged in every semilocal one, while any hybrid's values are single points. An adsorption energy is from the clean slab and the free atom, and is negative where the atom binds. Against 26 measured adsorption energies of metal atoms, nearly all on metals, r²SCAN+rVV10's median error is 26% (0.53 eV; always guessing the measured median gives 15%), and it binds too strongly in 21. That misses our mark of 10%."], "members": [{"member": "Al", "note": "Its own record lists a doubt, and the adatom is only metastable on the surface. The search's lowest site opens no bond of the surface's caps. A separate start, with the atom inside one of the surface's bonds to H, ended with one O–H bond open, 2.15 eV lower in r²SCAN+rVV10. So any barriers are those of a metastable adatom, and the barrier to that reaction wasn't calculated. Any adsorption energy in this series is that of the opened structure.", "r²SCAN+rVV10": -3.415, "rev-vdW-DF2": -3.052, "PBEsol": -3.123}, {"member": "Si", "note": "Its own record lists a doubt, and the adatom is only metastable on the surface. A rearranged structure has an adsorption energy of -5.76 eV in r²SCAN+rVV10. Its lowest site has opened a bond of the surface's caps.", "r²SCAN+rVV10": -3.824, "rev-vdW-DF2": -3.803, "PBEsol": -3.937, "HSE06+D3(BJ)": -3.884}, {"member": "Ti", "note": "Its own record lists a doubt, and the adatom is only metastable on the surface. A rearranged structure has an adsorption energy of -6.21 eV in r²SCAN+rVV10. Its lowest site has opened a bond of the surface's caps.", "r²SCAN+rVV10": -3.959, "rev-vdW-DF2": -4.101, "PBEsol": -4.133, "HSE06+D3(BJ)": -3.951}, {"member": "Cu", "note": "Its own record lists a doubt, and the adatom is only metastable on the surface. The search's lowest site opens no bond of the surface's caps. A separate start, with the atom inside one of the surface's bonds to H, ended with one O–H bond open, 0.28 eV lower in r²SCAN+rVV10. So any barriers are those of a metastable adatom, and the barrier to that reaction wasn't calculated. Any adsorption energy in this series is that of the opened structure.", "r²SCAN+rVV10": -1.33, "rev-vdW-DF2": -0.794, "PBEsol": -1.006}, {"member": "Mo", "note": "Its own record lists a doubt, and the adatom is only metastable on the surface. A rearranged structure has an adsorption energy of -3.51 eV in r²SCAN+rVV10. Its lowest site has opened a bond of the surface's caps.", "r²SCAN+rVV10": -2.149, "rev-vdW-DF2": -2.339, "PBEsol": -2.264, "HSE06+D3(BJ)": -2.217}, {"member": "Ru", "note": "Its own record lists a doubt, and the adatom is only metastable on the surface. A rearranged structure has an adsorption energy of -2.36 eV in r²SCAN+rVV10. The search's lowest site has opened a bond of the surface's caps. A separate start, with the atom inside one of the surface's bonds to H, ended with one O–H bond open, 0.17 eV lower in r²SCAN+rVV10. So any barriers are those of a metastable adatom, and the barrier to that reaction wasn't calculated. Any adsorption energy in this series is that of the opened structure.", "r²SCAN+rVV10": -2.075, "rev-vdW-DF2": -1.953, "PBEsol": -2.163}, {"member": "Rh", "note": "Its own record lists a doubt, and the adatom is only metastable on the surface. The search's lowest site opens no bond of the surface's caps. A separate start, with the atom inside one of the surface's bonds to H, ended with one O–H bond open, 0.42 eV lower in r²SCAN+rVV10. So any barriers are those of a metastable adatom, and the barrier to that reaction wasn't calculated. Any adsorption energy in this series is that of the opened structure.", "r²SCAN+rVV10": -1.545, "rev-vdW-DF2": -1.463, "PBEsol": -1.705}, {"member": "Ag", "note": "Its own record lists a doubt. The search's lowest site opens no bond of the surface's caps. A separate start, with the atom inside one of the surface's bonds to H, ended with one O–H bond open, 1.11 eV higher in r²SCAN+rVV10. That is only a local minimum, and other such structures, which can be far lower, weren't sought.", "r²SCAN+rVV10": -0.64, "rev-vdW-DF2": -0.472, "PBEsol": -0.453, "HSE06+D3(BJ)": -0.529}, {"member": "Ta", "note": "Its own record lists a doubt, and the adatom is only metastable on the surface. A rearranged structure has an adsorption energy of -7.44 eV in r²SCAN+rVV10. Its lowest site has opened a bond of the surface's caps.", "r²SCAN+rVV10": -4.401, "rev-vdW-DF2": -4.08, "PBEsol": -4.303, "HSE06+D3(BJ)": -4.252}, {"member": "W", "note": "Its own record lists a doubt, and the adatom is only metastable on the surface. A rearranged structure has an adsorption energy of -5.53 eV in r²SCAN+rVV10. Its lowest site has opened a bond of the surface's caps.", "r²SCAN+rVV10": -3.097, "rev-vdW-DF2": -3.127, "PBEsol": -3.104, "HSE06+D3(BJ)": -3.128}, {"member": "Ir", "note": "Its own record lists a doubt, and the adatom is only metastable on the surface. A rearranged structure has an adsorption energy of -2.94 eV in r²SCAN+rVV10. Its lowest site has opened a bond of the surface's caps.", "r²SCAN+rVV10": -2.672, "rev-vdW-DF2": -2.762, "PBEsol": -3.036, "HSE06+D3(BJ)": -2.358}, {"member": "Pt", "note": "Its own record lists a doubt. The search's lowest site opens no bond of the surface's caps. A separate start, with the atom inside one of the surface's bonds to H, ended with one O–H bond open, 0.08 eV higher in r²SCAN+rVV10. That is only a local minimum, and other such structures, which can be far lower, weren't sought.", "r²SCAN+rVV10": -1.984, "rev-vdW-DF2": -2.034, "PBEsol": -2.206, "HSE06+D3(BJ)": -1.785}, {"member": "Au", "note": "Its own record lists a doubt. The search's lowest site opens no bond of the surface's caps. A separate start, with the atom inside one of the surface's bonds to H, ended with one O–H bond open, 0.73 eV higher in r²SCAN+rVV10. That is only a local minimum, and other such structures, which can be far lower, weren't sought.", "r²SCAN+rVV10": -1.022, "rev-vdW-DF2": -0.817, "PBEsol": -0.849, "HSE06+D3(BJ)": -0.782}], "agreement": {"margin": 0.02, "all methods": {"on_each_member's_sign": {"agree": 13, "disagree": 0}, "on_each_pair's_order": {"agree": 74, "disagree": 4}}, "rev-vdW-DF2 against r²SCAN+rVV10": {"on_each_member's_sign": {"agree": 13, "disagree": 0}, "on_each_pair's_order": {"agree": 74, "disagree": 4}, "mean_difference": 0.101, "mean_absolute_difference_as_percent_of_the_mean_size": 7.2, "mean_absolute_difference_in_changes_between_members_as_percent_of_their_mean_size": 17.6}, "PBEsol against r²SCAN+rVV10": {"on_each_member's_sign": {"agree": 13, "disagree": 0}, "on_each_pair's_order": {"agree": 76, "disagree": 1, "too_close_to_tell": 1}, "mean_difference": -0.013, "mean_absolute_difference_as_percent_of_the_mean_size": 7.2, "mean_absolute_difference_in_changes_between_members_as_percent_of_their_mean_size": 17.4}, "HSE06+D3(BJ) against r²SCAN+rVV10": {"on_each_member's_sign": {"agree": 9, "disagree": 0}, "on_each_pair's_order": {"agree": 36, "disagree": 0}, "mean_difference": 0.0958, "mean_absolute_difference_as_percent_of_the_mean_size": 5.0, "mean_absolute_difference_in_changes_between_members_as_percent_of_their_mean_size": 10.6}}}, {"quantity": "barrier for hopping, in the easiest direction, in eV", "methods_and_checks": ["Plane-wave PAW in the DFT code. Sites and paths were searched on a learned potential that was corrected to each member's first method, and were converged in every semilocal one, while any hybrid's values are single points. A barrier for hopping is the highest saddle on the lowest route that was found from the adatom's lowest site to a copy of it, less that site's energy. On flat faces, mostly of metals, r²SCAN+rVV10's barriers have a median error of 26% against 87 measurements, which misses our mark of 20%. Only 9 of them weren't on metals."], "members": [{"member": "Ag", "note": "Its own record lists a doubt. The search's lowest site opens no bond of the surface's caps. A separate start, with the atom inside one of the surface's bonds to H, ended with one O–H bond open, 1.11 eV higher in r²SCAN+rVV10. That is only a local minimum, and other such structures, which can be far lower, weren't sought.", "r²SCAN+rVV10": 0.185, "rev-vdW-DF2": 0.203, "PBEsol": 0.203, "HSE06": 0.175}, {"member": "Au", "note": "Its own record lists a doubt. The search's lowest site opens no bond of the surface's caps. A separate start, with the atom inside one of the surface's bonds to H, ended with one O–H bond open, 0.73 eV higher in r²SCAN+rVV10. That is only a local minimum, and other such structures, which can be far lower, weren't sought.", "r²SCAN+rVV10": 0.44, "rev-vdW-DF2": 0.399, "PBEsol": 0.419, "HSE06": 0.33}], "agreement": {"margin": 0.02, "all methods": {"on_each_member's_sign": {"agree": 2, "disagree": 0}, "on_each_pair's_order": {"agree": 1, "disagree": 0}}, "rev-vdW-DF2 against r²SCAN+rVV10": {"on_each_member's_sign": {"agree": 2, "disagree": 0}, "on_each_pair's_order": {"agree": 1, "disagree": 0}, "mean_difference": -0.0115, "mean_absolute_difference_as_percent_of_the_mean_size": 9.4, "mean_absolute_difference_in_changes_between_members_as_percent_of_their_mean_size": 23.1}, "PBEsol against r²SCAN+rVV10": {"on_each_member's_sign": {"agree": 2, "disagree": 0}, "on_each_pair's_order": {"agree": 1, "disagree": 0}, "mean_difference": -0.0015, "mean_absolute_difference_as_percent_of_the_mean_size": 6.2, "mean_absolute_difference_in_changes_between_members_as_percent_of_their_mean_size": 15.3}, "HSE06 against r²SCAN+rVV10": {"on_each_member's_sign": {"agree": 2, "disagree": 0}, "on_each_pair's_order": {"agree": 1, "disagree": 0}, "mean_difference": -0.06, "mean_absolute_difference_as_percent_of_the_mean_size": 19.2, "mean_absolute_difference_in_changes_between_members_as_percent_of_their_mean_size": 39.2}}}, {"quantity": "barrier for hopping, in any other direction, in eV", "methods_and_checks": ["Plane-wave PAW in the DFT code. Sites and paths were searched on a learned potential that was corrected to each member's first method, and were converged in every semilocal one, while any hybrid's values are single points. A barrier for hopping is the highest saddle on the lowest route that was found from the adatom's lowest site to a copy of it, less that site's energy. On flat faces, mostly of metals, r²SCAN+rVV10's barriers have a median error of 26% against 87 measurements, which misses our mark of 20%. Only 9 of them weren't on metals."], "members": [{"member": "Ag", "note": "Its own record lists a doubt. The search's lowest site opens no bond of the surface's caps. A separate start, with the atom inside one of the surface's bonds to H, ended with one O–H bond open, 1.11 eV higher in r²SCAN+rVV10. That is only a local minimum, and other such structures, which can be far lower, weren't sought.", "r²SCAN+rVV10": 0.376, "rev-vdW-DF2": 0.28, "PBEsol": 0.327, "HSE06": 0.223}, {"member": "Au", "note": "Its own record lists a doubt. The search's lowest site opens no bond of the surface's caps. A separate start, with the atom inside one of the surface's bonds to H, ended with one O–H bond open, 0.73 eV higher in r²SCAN+rVV10. That is only a local minimum, and other such structures, which can be far lower, weren't sought.", "r²SCAN+rVV10": 0.643, "rev-vdW-DF2": 0.515, "PBEsol": 0.589, "HSE06": 0.394}], "agreement": {"margin": 0.02, "all methods": {"on_each_member's_sign": {"agree": 2, "disagree": 0}, "on_each_pair's_order": {"agree": 1, "disagree": 0}}, "rev-vdW-DF2 against r²SCAN+rVV10": {"on_each_member's_sign": {"agree": 2, "disagree": 0}, "on_each_pair's_order": {"agree": 1, "disagree": 0}, "mean_difference": -0.112, "mean_absolute_difference_as_percent_of_the_mean_size": 22.0, "mean_absolute_difference_in_changes_between_members_as_percent_of_their_mean_size": 12.0}, "PBEsol against r²SCAN+rVV10": {"on_each_member's_sign": {"agree": 2, "disagree": 0}, "on_each_pair's_order": {"agree": 1, "disagree": 0}, "mean_difference": -0.0515, "mean_absolute_difference_as_percent_of_the_mean_size": 10.1, "mean_absolute_difference_in_changes_between_members_as_percent_of_their_mean_size": 1.9}, "HSE06 against r²SCAN+rVV10": {"on_each_member's_sign": {"agree": 2, "disagree": 0}, "on_each_pair's_order": {"agree": 1, "disagree": 0}, "mean_difference": -0.201, "mean_absolute_difference_as_percent_of_the_mean_size": 39.5, "mean_absolute_difference_in_changes_between_members_as_percent_of_their_mean_size": 36.0}}}]}